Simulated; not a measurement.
{"formula": "Cs2Cu2TiSe4", "space_group": "P4_2/mcm", "property": "Bader charges", "method": {"name": "r²SCAN+rVV10, with Bader's analysis of the density", "program": "our DFT code", "known_error": "In our tests on over 100 crystals, our DFT code's and VASP's mean charges of an element differed by 0.01 e in the median, and by about 0.3 e at most, in perchlorates, where our DFT code's match a calculation with all the electrons."}, "notes": ["A Bader charge is not an oxidation state: in a salt it's usually smaller, and in an alloy it also counts how the atoms share the space.", "Our own script averages the atoms' charges, and gives any maximum of the density on a bond between two like atoms of a non-metal or metalloid to those atoms.", "The remaining notes are on the crystal's structure and ground state.", "r²SCAN+rVV10 puts Cu's and Ag's filled d levels too high, so such a compound's gap is typically 0.6 to 1.1 eV too narrow, and can close."], "values": {"mean_charges_e": {"Cs": 0.78, "Cu": 0.35, "Ti": 1.61, "Se": -0.97}, "mean_basin_volumes_Å3": {"Cs": 34.7, "Cu": 15.3, "Ti": 10.5, "Se": 32.8}}, "structure": {"cell": {"a": 5.815, "c": 14.292}, "sites": [["Cs", "4i", 0.2592, 0.2592, 0], ["Cu", "4e", 0, 0.5, 0.25], ["Ti", "2b", 0, 0, 0.25], ["Se", "8o", 0.242, 0.242, 0.3439]], "relaxed_in": "r²SCAN+rVV10", "starting_structure": "a measured one from the Crystallography Open Database"}, "ground_state": {"method": "r²SCAN+rVV10", "program": "our DFT code", "energy_above_hull_meV_per_atom": 0, "magnetic_order": "none"}, "run_times": {"this_property": ["Our DFT code, r²SCAN+rVV10 single point with Bader charges (18 atoms, 100 k-points): 57 s on 4 vCPUs (AMD EPYC)."]}}